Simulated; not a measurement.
{"formula": "Ba2MgAg3As4", "space_group": "P-4m2", "property": "plasma frequency and Fermi velocity", "method": {"name": "r²SCAN", "program": "The DFT code and BoltzTraP2 26.3.1", "known_error": "In our tests on 28 metals, its plasma frequencies missed the measured ones by 13% in the median and were mostly too high, most of all in the magnets Fe and FeSn, at 1.7 and 2.6 times the measured."}, "notes": ["BoltzTraP2 interpolated the bands from 1440 irreducible k-points. The sums over the Fermi surface are at 300 K, without spin–orbit coupling. The plasma frequency is Drude's, unscreened. All electrons are taken to have one mean free path λ, which isn't calculated. Correlations that make electrons heavier are left out."], "structure": {"cell": {"a": 4.628, "c": 11.069}, "sites": [["Ba", "2g", 0, 0.5, 0.2602], ["Mg", "1a", 0, 0, 0], ["Ag", "1b", 0.5, 0.5, 0], ["Ag", "2g", 0, 0.5, 0.6232], ["As", "1c", 0.5, 0.5, 0.5], ["As", "1d", 0, 0, 0.5], ["As", "2g", 0, 0.5, 0.8641]], "relaxed_in": "r²SCAN", "starting_structure": "a calculated one from the Alexandria database"}, "values": {"plasma_frequency_eV": 3.86, "rms_fermi_velocity_1e5_m_per_s": 9.1, "resistivity_times_mean_free_path_1e-16_ohm_m2": 32.7, "lowest_plasma_frequency_eV": 0.49, "highest_plasma_frequency_eV": 4.72, "resistivity_times_mean_free_path_along_best_axis_1e-16_ohm_m2": 22.0, "resistivity_times_mean_free_path_along_worst_axis_1e-16_ohm_m2": null}, "ground_state": {"method": "r²SCAN", "program": "dft", "energy_above_hull_meV_per_atom": 41, "magnetic_order": "none"}, "notes_on_the_results": {"notes": ["The plasma frequency is 4.72 eV in the ab plane and 0.49 along c, with a root mean square of 3.86. On their own k-mesh, these sums have 0.16 states per eV and atom at the Fermi level.", "The resistivity times λ is 22.0 × 10⁻¹⁶ Ω m² in the ab plane and 1100 along c, with a harmonic mean of 32.7. A product of over 999 isn't given as a value, since it is only rough, and the k-mesh's noise can make it far too low."]}, "run_times": {"this_property": ["r²SCAN single point with band energies (10 atoms, 196 k-points, bands at 40 k-points): 30 s on 4 vCPUs (AMD EPYC).", "r²SCAN single point with band energies, 8 runs (10 atoms, 196 k-points): from 16 s (bands at 93 k-points) to 65 s (bands at 1,440 k-points) on 16 vCPUs (AMD EPYC), summing to 4.7 min.", "BoltzTraP2, band interpolation and Boltzmann transport, 5 runs (10 atoms, 6 bands): from 6 s (40 irreducible k-points) to 21 s (1,440 irreducible k-points) on 4 vCPUs (AMD EPYC), summing to 50 s.", "Together these used 80 vCPU-minutes."]}}